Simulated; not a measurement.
{"formula": "La3Mo4O16F", "space_group": "P-1", "property": "point defect", "of": {"defect": "Nb on Mo's site", "site": ["Mo", "2i", 0.3089, 0.0918, 0.015]}, "method": {"name": "HSE06 supercell at one k-point, with the atoms held where r²SCAN left them after a search in PBEsol, and corrected for its size", "program": "VASP 6.6.1, with our DFT code for the band gap and the permittivities, and pydefect 0.10.1 for the correction"}, "notes": ["Only the nearest neighbours are listed, so longer bonds may be left out.", "In such a compound of Mo, HSE06's gap may be too wide as well as too narrow, and the levels' depths err with it.", "The remaining notes are on the crystal's structure and ground state.", "In a wide-gap oxide of Ti, V, Nb, Ta, Mo or W, the gap in r²SCAN is typically 0 to 15% below the measured edge of absorption, by our tests."], "caution": "Some of these results are doubtful; see the notes after them.", "structure": {"cell": {"a": 7.255, "b": 7.461, "c": 14.74, "alpha": 102.36, "beta": 101.33, "gamma": 100.24}, "sites": [["La", "2i", 0.1085, 0.1643, 0.2389], ["La", "2i", 0.2162, 0.7206, 0.3774], ["La", "2i", 0.2797, 0.6555, 0.1052], ["Mo", "2i", 0.1603, 0.4255, 0.8309], ["Mo", "2i", 0.2286, 0.2598, 0.4883], ["Mo", "2i", 0.3089, 0.0918, 0.015], ["Mo", "2i", 0.4003, 0.9246, 0.6715], ["O", "2i", 0.0291, 0.7859, 0.2139], ["O", "2i", 0.0697, 0.2275, 0.5616], ["O", "2i", 0.0915, 0.5448, 0.9321], ["O", "2i", 0.1249, 0.543, 0.7412], ["O", "2i", 0.1429, 0.9613, 0.9081], ["O", "2i", 0.164, 0.4168, 0.4186], ["O", "2i", 0.191, 0.9176, 0.7151], ["O", "2i", 0.2086, 0.0572, 0.3921], ["O", "2i", 0.24, 0.3051, 0.0436], ["O", "2i", 0.2631, 0.9957, 0.1141], ["O", "2i", 0.3346, 0.8928, 0.5466], ["O", "2i", 0.3951, 0.388, 0.8611], ["O", "2i", 0.4349, 0.8498, 0.2765], ["O", "2i", 0.4505, 0.8272, 0.0001], ["O", "2i", 0.4635, 0.3375, 0.5595], ["O", "2i", 0.4752, 0.2444, 0.3], ["F", "2i", 0.2317, 0.4854, 0.2309]], "relaxed_in": "r²SCAN", "starting_structure": "a calculated one from the Materials Project"}, "values": {"host_band_gap_eV": 5.09, "stable_charges": [0, -1], "transition_levels": [{"charges": "0/-1", "above_valence_band_eV": 1.22, "below_conduction_band_eV": 3.87}]}, "ground_state": {"method": "r²SCAN", "program": "our DFT code", "energy_above_hull_meV_per_atom": 8, "magnetic_order": "none"}, "notes_on_the_results": {"notes": ["Charges from +1 to −1 were calculated, in a supercell of 96 atoms whose images lie 9.4 Å apart. There, at one mean-value k-point, away from Γ, VASP relaxed ten defect structures with PBEsol, and then, with r²SCAN, the best at each charge that the defect held. A relaxation stops, often at its first step in the second functional, once it is predicted to gain under 4 meV more in the first or 8 meV in the second, and that gain is counted. One that runs out of steps may have up to 50 meV left. The size correction (after Kumagai and Oba) uses a static permittivity of 11.8 to 14.1 by axis. Of three sites it is on the one that is lowest at a charge of −1, by 0.13 and 0.25 eV in PBEsol. Its other charges were started only there, and on another site its levels may differ. Of the four sites that Mo has, only three were calculated.", "VASP then ran HSE06 on three of the defect's structures and on the perfect cell, with the atoms held. Those are the states that were stable in r²SCAN or might become so, with any other spin that lay lowest in PBEsol but that neither of the two could hold, and the hybrid hasn't tested any other charge. The valence-band top is the perfect cell's highest level, moved by r²SCAN's step from its k-point to the true top, and the gap of 5.1 eV is HSE06's by our DFT code.", "As the Fermi level rises through the gap, the defect's charge goes from 0 to −1. (0/−1) lies 1.22 eV above the valence-band top and 3.87 eV below the conduction-band bottom. No positive state was found to be stable in the gap.", "Counting from the valence-band top, the study from r²SCAN's energies, in the same gap, has (0/−1) at 1.27 eV.", "At a charge of −1, it has 4 O at 1.84 to 1.94 Å, where Mo had 4 O at 1.74 to 1.82 Å. At a charge of 0, with one unpaired electron and 57% of the atoms' spin on one O, it has 5 O at 1.81 to 2.20 Å, where Mo had 5 O at 1.74 to 2.37 Å.", "At a charge of 0, HSE06 leaves a force of 0.7 eV/Å, net of any in the perfect cell, on an atom, so that state might gain up to some tenths of an eV by relaxing.", "At a charge of +1 at least one starting structure didn't settle, or rearranged the whole cell, and is left out. Where Nb has a partly filled d or f shell, its levels are less sure, since its structures and spins come from semilocal functionals, and a hybrid too can misplace such a shell."], "on_the_method": {"known_error": "Only two deep acceptors' levels were checked, which were 0.06 and 0.13 eV deeper than measured."}}, "run_times": {"this_property": ["Our DFT code, r²SCAN single point (48 atoms, 18 k-points): 17 s on 16 vCPUs (AMD EPYC).", "Our DFT code, HSE06 single point with band energies (48 atoms, 8 k-points, bands at 5 k-points): 8.1 min on 32 vCPUs (AMD EPYC).", "Our DFT code, r²SCAN single point with band energies (48 atoms, 32 k-points, bands at 4 k-points): 11 s on 16 vCPUs (AMD EPYC).", "Our DFT code, r²SCAN DFPT Γ-point phonons, permittivity and Born charges with their ground state (48 atoms, 18 k-points, further k-points of its own for the field's response): 5.0 min on 16 vCPUs (AMD EPYC).", "pydefect, finite-size charge corrections, 13 runs: 2 to 4 s each on 4 vCPUs, summing to 33 s.", "Its runs, timed or not, include those on the perfect crystal, and the semilocal search for the defect's structures."]}}